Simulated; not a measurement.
{"formula": "La5Ga3", "space_group": "I4/mcm", "property": "plasma frequency and Fermi velocity", "method": {"name": "r²SCAN", "program": "The DFT code and BoltzTraP2 26.3.1", "known_error": "In our tests on 28 metals, its plasma frequencies missed the measured ones by 13% in the median and were mostly too high, most of all in the magnets Fe and FeSn, at 1.7 and 2.6 times the measured."}, "notes": ["BoltzTraP2 interpolated the bands from 780 irreducible k-points. The sums over the Fermi surface are at 300 K, without spin–orbit coupling. The plasma frequency is Drude's, unscreened. All electrons are taken to have one mean free path λ, which isn't calculated. Correlations that make electrons heavier are left out.", "These are the figures of the magnetic order that is given, and can change much with that order."], "caution": "The crystal's structure or ground state is in some doubt; see the notes after the results.", "values": {"plasma_frequency_eV": 2.06, "rms_fermi_velocity_1e5_m_per_s": 2.4, "resistivity_times_mean_free_path_1e-16_ohm_m2": 31.0, "lowest_plasma_frequency_eV": 1.93, "highest_plasma_frequency_eV": 2.29, "resistivity_times_mean_free_path_along_best_axis_1e-16_ohm_m2": 27.4, "resistivity_times_mean_free_path_along_worst_axis_1e-16_ohm_m2": 33.2, "spin_polarisation_of_current_percent": 5}, "structure": {"cell": {"a": 12.268, "c": 6.316}, "sites": [["La", "4b", 0, 0.5, 0.25], ["La", "16k", 0.0903, 0.2135, 0], ["Ga", "4a", 0, 0, 0.25], ["Ga", "8h", 0.158, 0.658, 0]], "relaxed_in": "r²SCAN", "starting_structure": "a calculated one from the Alexandria database"}, "ground_state": {"method": "r²SCAN", "program": "dft", "energy_above_hull_meV_per_atom": 27, "magnetic_order": "ferromagnetic"}, "notes_on_the_results": {"notes": ["The plasma frequency is 1.93 eV in the ab plane and 2.29 along c, with a root mean square of 2.06.", "The resistivity times λ is 33.2 × 10⁻¹⁶ Ω m² in the ab plane and 27.4 along c, with a harmonic mean of 31.0.", "The mean plasma frequency is 1.49 eV for the majority spin and 1.42 eV for the minority spin, which add in squares. In these sums the two spins have 0.49 and 0.34 states per eV and atom, with root-mean-square velocities of 2.26 and 2.59 × 10⁵ m/s. With one relaxation time, the current's spin polarisation is 5%, in favour of the majority spin.", "The remaining notes are on the crystal's structure and ground state.", "The crystal lies 27 meV per atom above another structure of this formula, a measured one (COD 1528254) in space group P4/ncc.", "DFT often gives a metal weak moments that the real one lacks, so this one's may not be real."]}, "run_times": {"this_property": ["r²SCAN single point with band energies, 7 runs (16 atoms, 180 k-points, spin-polarised): from 73 s (bands at 26 k-points) to 4.7 min (bands at 320 k-points) on 16 vCPUs, summing to 18 min.", "BoltzTraP2, band interpolation and Boltzmann transport, 4 runs (16 atoms): from 5 s (25 bands, 26 irreducible k-points) to 10 s (26 bands, 780 irreducible k-points) on 4 vCPUs (AMD EPYC), summing to 28 s.", "Together these used 5.0 vCPU-hours."]}}